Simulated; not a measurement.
{"formula": "Sr(BF4)F", "space_group": "C2/c", "property": "elastic stiffness", "method": {"name": "r²SCAN, from the stresses under strains of about 1% with the atoms relaxed, at 0 K", "program": "dft", "known_error": "In our tests of r²SCAN on semiconductors and insulators without moments, the bulk modulus was typically 6% from the measured one (167 crystals), and the shear modulus 4%, mostly too high (57)."}, "notes": ["The constants are the independent ones, in Voigt's notation, with x along a and y in the plane of a and b.", "The remaining notes are on the crystal's structure and ground state.", "The gap of a halide in r²SCAN is typically 25 to 35% too narrow, by our tests."], "structure": {"cell": {"a": 8.588, "b": 7.934, "c": 8.4, "beta": 117.6}, "sites": [["Sr", "4c", 0.25, 0.25, 0], ["B", "4e", 0, 0.1382, 0.25], ["F", "4e", 0, 0.6653, 0.25], ["F", "8f", 0.0869, 0.2388, 0.1799], ["F", "8f", 0.1227, 0.0357, 0.3872]], "relaxed_in": "r²SCAN", "starting_structure": "a calculated one from the Alexandria database"}, "values": {"bulk_modulus_GPa": null, "shear_modulus_GPa": null, "young_modulus_GPa": null, "poisson_ratio": null, "elastically_stable": false, "elastic_constants_GPa": {"C11": 54.8, "C12": 2.9, "C13": 25.5, "C22": 2.9, "C23": 1.8, "C33": 36.5, "C44": -2.7, "C55": 28.5, "C66": 2.1, "C15": -18.3, "C25": -1.3, "C35": 7.5, "C46": -1.2}, "density_g_per_cm3": 2.53}, "ground_state": {"method": "r²SCAN", "program": "dft", "energy_above_hull_meV_per_atom": 99, "magnetic_order": "none"}, "notes_on_the_results": {"notes": ["The crystal is mechanically unstable, and has no moduli: a strain in the proportions ε₄ = 1, ε₆ = 0.2 lowers its energy."]}, "run_times": {"this_property": ["r²SCAN relaxation in a fixed cell for the elastic constants, 9 runs (14 atoms, 72 k-points): from 6 s (1 step) to 19 s (7 steps) on 16 vCPUs, summing to 1.9 min."]}}